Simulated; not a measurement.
{"series": "A free film of a compound in the phase monoclinic (P2₁/c) with (110) faces, 8 layers of cations thick, at its crystal's own lattice, with 3 × (HCl taken up) on each face of the cell", "what_changes": "the compound", "about": "These values are gathered from the members' own records, and the series may have further members that aren't given here. A pair of members is compared in the methods that have both. The methods disagree on it if two put it in opposite orders, each by more than any stated margin, and it's otherwise too close to tell if one is within that margin. Signs are counted likewise. A percentage is null where the mean size is within the margin. Agreement between methods doesn't show that they're right.", "quantities": [{"quantity": "the mean surface energy of its two faces, against free HCl at 0 K, in J/m²", "methods_and_checks": ["Single points, in VASP unless another code is named, on r²SCAN+rVV10 structures that the learned potential PET-MAD searched, at 0 K with static nuclei. One-shot HSE06 is HSE06's energy and levels on r²SCAN+rVV10's orbitals, without self-consistency. It hasn't been checked against measurements. A search with twice the effort, from another seed, found a lower form, by over 0.02 J/m², in 3 of 34 films with an ending or moved ions that keep their phase. The largest gain was 0.09 J/m², or 8% of their mean surface energy. The records give the forms so found, but a film with no such start may have missed as much."], "members": [{"member": "HfO2", "r²SCAN+rVV10": -0.177, "r²SCAN": -0.152, "PBEsol": -0.239, "LDA": -0.512, "one-shot HSE06": -0.093}, {"member": "ZrO2", "r²SCAN+rVV10": -0.293, "r²SCAN": -0.263, "PBEsol": -0.318, "LDA": -0.577, "one-shot HSE06": -0.185}, {"member": "Hf0.5Zr0.5O2", "r²SCAN+rVV10": -0.238, "r²SCAN": -0.21, "PBEsol": -0.281, "LDA": -0.548, "one-shot HSE06": -0.141}], "agreement": {"margin": 0.02, "all methods": {"on_each_member's_sign": {"agree": 3, "disagree": 0}, "on_each_pair's_order": {"agree": 3, "disagree": 0}}, "r²SCAN against r²SCAN+rVV10": {"on_each_member's_sign": {"agree": 3, "disagree": 0}, "on_each_pair's_order": {"agree": 3, "disagree": 0}, "mean_difference": 0.0277, "mean_absolute_difference_as_percent_of_the_mean_size": 11.7, "mean_absolute_difference_in_changes_between_members_as_percent_of_their_mean_size": 4.3}, "PBEsol against r²SCAN+rVV10": {"on_each_member's_sign": {"agree": 3, "disagree": 0}, "on_each_pair's_order": {"agree": 3, "disagree": 0}, "mean_difference": -0.0433, "mean_absolute_difference_as_percent_of_the_mean_size": 18.4, "mean_absolute_difference_in_changes_between_members_as_percent_of_their_mean_size": 31.9}, "LDA against r²SCAN+rVV10": {"on_each_member's_sign": {"agree": 3, "disagree": 0}, "on_each_pair's_order": {"agree": 3, "disagree": 0}, "mean_difference": -0.31, "mean_absolute_difference_as_percent_of_the_mean_size": 131.2, "mean_absolute_difference_in_changes_between_members_as_percent_of_their_mean_size": 44.0}, "one-shot HSE06 against r²SCAN+rVV10": {"on_each_member's_sign": {"agree": 3, "disagree": 0}, "on_each_pair's_order": {"agree": 3, "disagree": 0}, "mean_difference": 0.0963, "mean_absolute_difference_as_percent_of_the_mean_size": 40.8, "mean_absolute_difference_in_changes_between_members_as_percent_of_their_mean_size": 20.7}}}, {"quantity": "the film's energy over the compound's usual crystal, against free HCl at 0 K, in meV per cation", "methods_and_checks": ["Single points, in VASP unless another code is named, on r²SCAN+rVV10 structures that the learned potential PET-MAD searched, at 0 K with static nuclei. One-shot HSE06 is HSE06's energy and levels on r²SCAN+rVV10's orbitals, without self-consistency. It hasn't been checked against measurements. A search with twice the effort, from another seed, found a lower form, by over 0.02 J/m², in 3 of 34 films with an ending or moved ions that keep their phase. The largest gain was 0.09 J/m², or 8% of their mean surface energy. The records give the forms so found, but a film with no such start may have missed as much."], "members": [{"member": "HfO2", "r²SCAN+rVV10": -52.4, "r²SCAN": -44.8, "PBEsol": -70.7, "LDA": -151.4, "one-shot HSE06": -27.4}, {"member": "ZrO2", "r²SCAN+rVV10": -88.0, "r²SCAN": -79.0, "PBEsol": -95.5, "LDA": -173.5, "one-shot HSE06": -55.8}, {"member": "Hf0.5Zr0.5O2", "r²SCAN+rVV10": -70.6, "r²SCAN": -62.3, "PBEsol": -83.7, "LDA": -163.0, "one-shot HSE06": -42.0}], "agreement": {"margin": 3.0, "all methods": {"on_each_member's_sign": {"agree": 3, "disagree": 0}, "on_each_pair's_order": {"agree": 3, "disagree": 0}}, "r²SCAN against r²SCAN+rVV10": {"on_each_member's_sign": {"agree": 3, "disagree": 0}, "on_each_pair's_order": {"agree": 3, "disagree": 0}, "mean_difference": 8.3, "mean_absolute_difference_as_percent_of_the_mean_size": 11.8, "mean_absolute_difference_in_changes_between_members_as_percent_of_their_mean_size": 3.9}, "PBEsol against r²SCAN+rVV10": {"on_each_member's_sign": {"agree": 3, "disagree": 0}, "on_each_pair's_order": {"agree": 3, "disagree": 0}, "mean_difference": -13.0, "mean_absolute_difference_as_percent_of_the_mean_size": 18.4, "mean_absolute_difference_in_changes_between_members_as_percent_of_their_mean_size": 30.3}, "LDA against r²SCAN+rVV10": {"on_each_member's_sign": {"agree": 3, "disagree": 0}, "on_each_pair's_order": {"agree": 3, "disagree": 0}, "mean_difference": -92.3, "mean_absolute_difference_as_percent_of_the_mean_size": 131.2, "mean_absolute_difference_in_changes_between_members_as_percent_of_their_mean_size": 37.9}, "one-shot HSE06 against r²SCAN+rVV10": {"on_each_member's_sign": {"agree": 3, "disagree": 0}, "on_each_pair's_order": {"agree": 3, "disagree": 0}, "mean_difference": 28.6, "mean_absolute_difference_as_percent_of_the_mean_size": 40.7, "mean_absolute_difference_in_changes_between_members_as_percent_of_their_mean_size": 20.2}}}, {"quantity": "the film's gap, in eV", "methods_and_checks": ["Single points, in VASP unless another code is named, on r²SCAN+rVV10 structures that the learned potential PET-MAD searched, at 0 K with static nuclei. One-shot HSE06 is HSE06's energy and levels on r²SCAN+rVV10's orbitals, without self-consistency. The crystals' ionisation energies in HSE06, one-shot or self-consistent, against 9 from photoemission on oxides and GaN: 7% off on average (our mark is 10%), and 3 are too large in size; the changes between them are 71% off (mark 50%), and 24 of 27 go the right way. This missed our marks. A search with twice the effort, from another seed, found a lower form, by over 0.02 J/m², in 3 of 34 films with an ending or moved ions that keep their phase. The largest gain was 0.09 J/m², or 8% of their mean surface energy. The records give the forms so found, but a film with no such start may have missed as much. With hydrogen on the faces, the levels depend on which of several nearly tied arrangements is lowest. In 33 of our first 94 watered films with several forms, those within 0.1 eV of each other differed by over 0.5 eV in the vacuum's step, and by up to 1.9 eV, or 30% of an ionisation energy. One-shot gaps are wider than self-consistent ones by 10% in TiO2, 32% in CeO2, and within 5% of them in our other compounds that had both."], "members": [{"member": "HfO2", "r²SCAN+rVV10": 4.09, "one-shot HSE06": 5.21}, {"member": "ZrO2", "r²SCAN+rVV10": 3.69, "one-shot HSE06": 4.78}, {"member": "Hf0.5Zr0.5O2", "r²SCAN+rVV10": 3.78, "one-shot HSE06": 4.89}], "agreement": {"margin": 0.05, "one-shot HSE06 against r²SCAN+rVV10": {"on_each_member's_sign": {"agree": 3, "disagree": 0}, "on_each_pair's_order": {"agree": 3, "disagree": 0}, "mean_difference": 1.11, "mean_absolute_difference_as_percent_of_the_mean_size": 28.7, "mean_absolute_difference_in_changes_between_members_as_percent_of_their_mean_size": 7.5}}}, {"quantity": "the crystal's ionisation energy through the film's faces, as their mean, in eV", "methods_and_checks": ["Single points, in VASP unless another code is named, on r²SCAN+rVV10 structures that the learned potential PET-MAD searched, at 0 K with static nuclei. One-shot HSE06 is HSE06's energy and levels on r²SCAN+rVV10's orbitals, without self-consistency. The crystals' ionisation energies in HSE06, one-shot or self-consistent, against 9 from photoemission on oxides and GaN: 7% off on average (our mark is 10%), and 3 are too large in size; the changes between them are 71% off (mark 50%), and 24 of 27 go the right way. This missed our marks. A search with twice the effort, from another seed, found a lower form, by over 0.02 J/m², in 3 of 34 films with an ending or moved ions that keep their phase. The largest gain was 0.09 J/m², or 8% of their mean surface energy. The records give the forms so found, but a film with no such start may have missed as much. With hydrogen on the faces, the levels depend on which of several nearly tied arrangements is lowest. In 33 of our first 94 watered films with several forms, those within 0.1 eV of each other differed by over 0.5 eV in the vacuum's step, and by up to 1.9 eV, or 30% of an ionisation energy. One-shot gaps are wider than self-consistent ones by 10% in TiO2, 32% in CeO2, and within 5% of them in our other compounds that had both."], "members": [{"member": "HfO2", "r²SCAN+rVV10": 8.82, "one-shot HSE06": 9.55}, {"member": "ZrO2", "r²SCAN+rVV10": 8.84, "one-shot HSE06": 9.57}, {"member": "Hf0.5Zr0.5O2", "r²SCAN+rVV10": 8.82, "one-shot HSE06": 9.56}], "agreement": {"margin": 0.05, "one-shot HSE06 against r²SCAN+rVV10": {"on_each_member's_sign": {"agree": 3, "disagree": 0}, "on_each_pair's_order": {"agree": 0, "disagree": 0, "too_close_to_tell": 3}, "mean_difference": 0.733, "mean_absolute_difference_as_percent_of_the_mean_size": 8.3, "mean_absolute_difference_in_changes_between_members_as_percent_of_their_mean_size": null}}}, {"quantity": "the energy of the change from the bare film, against free HCl at 0 K, in eV for each (HCl taken up)", "methods_and_checks": ["Single points, in VASP unless another code is named, on r²SCAN+rVV10 structures that the learned potential PET-MAD searched, at 0 K with static nuclei. One-shot HSE06 is HSE06's energy and levels on r²SCAN+rVV10's orbitals, without self-consistency. It hasn't been checked against measurements. A search with twice the effort, from another seed, found a lower form, by over 0.02 J/m², in 3 of 34 films with an ending or moved ions that keep their phase. The largest gain was 0.09 J/m², or 8% of their mean surface energy. The records give the forms so found, but a film with no such start may have missed as much."], "members": [{"member": "HfO2", "r²SCAN+rVV10": -1.637, "r²SCAN": -1.43, "PBEsol": -1.394, "LDA": -1.758, "one-shot HSE06": -1.267}, {"member": "ZrO2", "r²SCAN+rVV10": -1.607, "r²SCAN": -1.407, "PBEsol": -1.355, "LDA": -1.716, "one-shot HSE06": -1.249}, {"member": "Hf0.5Zr0.5O2", "r²SCAN+rVV10": -1.623, "r²SCAN": -1.419, "PBEsol": -1.376, "LDA": -1.738, "one-shot HSE06": -1.259}], "agreement": {"margin": 0.03, "all methods": {"on_each_member's_sign": {"agree": 3, "disagree": 0}, "on_each_pair's_order": {"agree": 0, "disagree": 0, "too_close_to_tell": 3}}, "r²SCAN against r²SCAN+rVV10": {"on_each_member's_sign": {"agree": 3, "disagree": 0}, "on_each_pair's_order": {"agree": 0, "disagree": 0, "too_close_to_tell": 3}, "mean_difference": 0.204, "mean_absolute_difference_as_percent_of_the_mean_size": 12.6, "mean_absolute_difference_in_changes_between_members_as_percent_of_their_mean_size": null}, "PBEsol against r²SCAN+rVV10": {"on_each_member's_sign": {"agree": 3, "disagree": 0}, "on_each_pair's_order": {"agree": 0, "disagree": 0, "too_close_to_tell": 3}, "mean_difference": 0.247, "mean_absolute_difference_as_percent_of_the_mean_size": 15.2, "mean_absolute_difference_in_changes_between_members_as_percent_of_their_mean_size": null}, "LDA against r²SCAN+rVV10": {"on_each_member's_sign": {"agree": 3, "disagree": 0}, "on_each_pair's_order": {"agree": 0, "disagree": 0, "too_close_to_tell": 3}, "mean_difference": -0.115, "mean_absolute_difference_as_percent_of_the_mean_size": 7.1, "mean_absolute_difference_in_changes_between_members_as_percent_of_their_mean_size": null}, "one-shot HSE06 against r²SCAN+rVV10": {"on_each_member's_sign": {"agree": 3, "disagree": 0}, "on_each_pair's_order": {"agree": 0, "disagree": 0, "too_close_to_tell": 3}, "mean_difference": 0.364, "mean_absolute_difference_as_percent_of_the_mean_size": 22.4, "mean_absolute_difference_in_changes_between_members_as_percent_of_their_mean_size": null}}}, {"quantity": "the mean surface stress, in N/m", "methods_and_checks": ["Single points, in VASP unless another code is named, on r²SCAN+rVV10 structures that the learned potential PET-MAD searched, at 0 K with static nuclei. One-shot HSE06 is HSE06's energy and levels on r²SCAN+rVV10's orbitals, without self-consistency. It hasn't been checked against measurements. A search with twice the effort, from another seed, found a lower form, by over 0.02 J/m², in 3 of 34 films with an ending or moved ions that keep their phase. The largest gain was 0.09 J/m², or 8% of their mean surface energy. The records give the forms so found, but a film with no such start may have missed as much."], "members": [{"member": "HfO2", "r²SCAN+rVV10": -2.08}, {"member": "ZrO2", "r²SCAN+rVV10": -1.57}, {"member": "Hf0.5Zr0.5O2", "r²SCAN+rVV10": -1.82}]}]}